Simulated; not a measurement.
{"formula": "BaBr3", "space_group": "P2_1/m", "property": "band gap", "method": {"name": "HSE06, without phonons or spin–orbit coupling", "program": "dft", "known_error": "In our tests HSE06 closed several narrow gaps, of up to 0.3 eV, and an optical one of 0.75 eV. A zero can also be false where the real crystal has a lower symmetry."}, "notes": ["The calculation keeps the crystal's symmetry, so it could miss a gap that needs orbitals or charges to order, or atoms to pair."], "caution": "The crystal's structure or ground state is in some doubt; see the notes after the results.", "values": {"band_gap_eV": 0.0}, "structure": {"cell": {"a": 5.768, "b": 5.365, "c": 8.571, "beta": 99.39}, "sites": [["Ba", "2e", 0.2016, 0.25, 0.2887], ["Br", "2e", 0.0972, 0.25, 0.8715], ["Br", "2e", 0.5905, 0.25, 0.8716], ["Br", "2e", 0.7419, 0.25, 0.4573]], "relaxed_in": "r²SCAN+rVV10", "starting_structure": "a calculated one from the Alexandria database"}, "ground_state": {"method": "r²SCAN+rVV10", "program": "dft", "energy_above_hull_meV_per_atom": 38, "band_gap_eV": 0.0, "magnetic_order": "none"}, "notes_on_the_results": {"notes": ["The remaining notes are on the crystal's structure and ground state.", "The crystal's relaxation moved far from the starting structure.", "The crystal's strongest bonds, judged by their lengths, formed layers before its relaxation, and now form a three-dimensional network.", "An estimate puts this formula's other structure higher. It rests on a stored DFT result in the DFT code's r²SCAN, shifted by a fit to the scale of the DFT code's r²SCAN+rVV10. Only the shift depends on a structure that a learned potential relaxed.", "In our runs, under 1% of the halogen-rich crystals that began from a measured structure were metals without moments. So the real crystal may distort, split its valences or take moments, and have a gap, though HSE06 seldom opened one in such a metal's own structure."]}, "run_times": {"this_property": ["HSE06 single point with band energies (8 atoms, 75 k-points, bands at 9 k-points): 23 s on 16 vCPUs (Intel Xeon)."]}}